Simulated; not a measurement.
{"formula": "YAu2Al3", "space_group": "C2/m", "property": "Mössbauer parameters", "of": {"nucleus": "197Au"}, "method": {"name": "r²SCAN", "program": "dft", "known_error": "Those of linear gold(I) were 11 to 38% too small, and those of square-planar gold(III) up to 1.9 mm/s off, most of all where the measured one is near zero."}, "notes": ["Spin–orbit coupling is left out, which can move the gradients at and beside Au. In our tests it moved some heavy elements' by next to nothing, and Bi's in Bi₂Se₃ by over half.", "Where the asymmetry is near 1, the signs and Vzz's axis say little.", "The line was fitted to shifts from −1.47 to +2.45 mm/s, so one outside that range may be further off."], "structure": {"cell": {"a": 16.737, "b": 4.176, "c": 10.121, "beta": 105.92}, "sites": [["Y", "2a", 0, 0, 0], ["Y", "4i", 0.156, 0, 0.7051], ["Au", "4i", 0.1991, 0, 0.1201], ["Au", "4i", 0.3553, 0, 0.5392], ["Au", "4i", 0.4749, 0, 0.218], ["Al", "2d", 0, 0.5, 0.5], ["Al", "4i", 0.0428, 0, 0.3583], ["Al", "4i", 0.2132, 0, 0.3798], ["Al", "4i", 0.3331, 0, 0.0416], ["Al", "4i", 0.3722, 0, 0.802]], "relaxed_in": "r²SCAN", "starting_structure": "a calculated one from the Alexandria database"}, "values": {"sites": {"Au1": {"isomer_shift_mm_per_s": null, "quadrupole_splitting_mm_per_s": 1.39, "Vzz_1e21_V_per_m2": 12.7, "asymmetry": 0.45, "Vzz_axis": "at 23° to its shortest bond (to Al)"}, "Au2": {"isomer_shift_mm_per_s": null, "quadrupole_splitting_mm_per_s": 0.94, "Vzz_1e21_V_per_m2": 8.6, "asymmetry": 0.41, "Vzz_axis": "at 14° to its shortest bond (to Al)"}, "Au3": {"isomer_shift_mm_per_s": null, "quadrupole_splitting_mm_per_s": -1.35, "Vzz_1e21_V_per_m2": -11.4, "asymmetry": 0.86, "Vzz_axis": "at 67° to its shortest bond (to Al)"}}}, "ground_state": {"method": "r²SCAN", "program": "dft", "energy_above_hull_meV_per_atom": 22, "magnetic_order": "none"}, "notes_on_the_results": {"notes": ["The parameters are for atoms at rest. Velocities are for the γ ray of 77.3 keV. The splitting has the sign of eQVzz, for the ground level's tabulated quadrupole moment Q of +547 mb (Stone, IAEA, INDC(NDS)-0833, 2021). A site's number counts its element's sites in the structure's order.", "At Au1 the isomer shift comes out as +5.01 mm/s.", "At Au2 the isomer shift comes out as +5.33 mm/s.", "At Au3 the isomer shift comes out as +5.14 mm/s.", "By Löwdin's projections in the DFT code, Au1's d orbitals hold 9.53 electrons, and dxy + dx²−y² − (dxz + dyz)/2 − dz² is +0.02, with z along the axis of Vzz; Au2's d orbitals hold 9.52 electrons, and dxy + dx²−y² − (dxz + dyz)/2 − dz² is 0.00, with z along the axis of Vzz; Au3's d orbitals hold 9.55 electrons, and dxy + dx²−y² − (dxz + dyz)/2 − dz² is 0.00, with z along the axis of Vzz. These counts move charge from anions to cations, so they compare only between sites with like neighbours, and to about 0.03 electron. A positive imbalance makes Vzz more positive, but uneven p orbitals, which aren't counted, often outweigh it.", "The isomer shift is against a source in Pt, from the density at the nucleus by a straight line that is fitted to the measured shifts of 12 sites. It misses those by nearly a fifth of their range, so the shift isn't given as a value."]}, "run_times": {"this_property": ["r²SCAN single point with electric field gradients (18 atoms, 648 k-points): 60 s on 16 vCPUs (Intel Xeon).", "r²SCAN single point with electric field gradients on a coarser k-mesh as a check (18 atoms, 288 k-points): 73 s on 4 vCPUs (Intel Xeon).", "r²SCAN single point (18 atoms, 288 k-points): 25 s on 16 vCPUs (AMD EPYC).", "Together these used 28 vCPU-minutes."]}}